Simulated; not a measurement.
{"formula": "LiIO3", "space_group": "Pna2_1", "property": "Bader charges", "method": {"name": "r²SCAN, with Bader's analysis of the density", "program": "our DFT code", "known_error": "In our tests on over 100 crystals, our DFT code's and VASP's mean charges of an element differed by 0.01 e in the median, and by about 0.3 e at most, in perchlorates, where our DFT code's match a calculation with all the electrons."}, "notes": ["A Bader charge is not an oxidation state: in a salt it's usually smaller, and in an alloy it also counts how the atoms share the space.", "Our own script averages the atoms' charges, and gives any maximum of the density on a bond between two like atoms of a non-metal or metalloid to those atoms.", "The values leave out spin–orbit coupling.", "The remaining notes are on the crystal's structure and ground state.", "The gap in r²SCAN is typically 20 to 30% too narrow, by our tests."], "structure": {"cell": {"a": 9.383, "b": 5.813, "c": 5.224}, "sites": [["Li", "4a", 0.0182, 0.0813, 0], ["I", "4a", 0.1808, 0.5727, 0.0411], ["O", "4a", 0.0763, 0.3515, 0.1978], ["O", "4a", 0.1225, 0.8249, 0.2139], ["O", "4a", 0.1522, 0.0274, 0.7043]], "relaxed_in": "r²SCAN", "starting_structure": "a calculated one from the Materials Project"}, "values": {"mean_charges_e": {"Li": 0.91, "I": 2.69, "O": -1.2}, "mean_basin_volumes_Å3": {"Li": 3.0, "I": 18.3, "O": 16.6}}, "ground_state": {"method": "r²SCAN", "program": "our DFT code", "energy_above_hull_meV_per_atom": 0, "magnetic_order": "none"}, "run_times": {"this_property": ["Our DFT code, r²SCAN single point with Bader charges (20 atoms, 144 k-points): 34 s on 4 vCPUs (AMD EPYC)."]}}